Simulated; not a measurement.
{"formula": "BaFeF4", "space_group": "Cmc2_1", "property": "relaxed structure and ground state", "method": {"name": "revPBE", "program": "dft", "in_general": "The crystal is relaxed with density functional theory in a plane-wave PAW code, using revPBE, a GGA functional, with spin. DFT starts from a learned potential's guess (PET-MAD or PET-OMat) where that lies near the starting structure, and from the starting structure too where the guess goes far. A few collinear magnetic orders are tried wherever a moment survives, and the relaxation keeps the starting symmetry unless such an order lowers it. All this is at 0 K, for perfectly ordered crystals, without zero-point energy, spin–orbit coupling, a Hubbard U or long-range dispersion forces."}, "values": {"volume_Å3_per_atom": 16.66, "density_g_per_cm3": 4.47, "formation_energy_eV_per_atom": -2.812, "band_gap_eV": 0.64, "least_direct_gap_eV": 0.64, "magnetic_order": "antiferromagnetic", "net_spin_moment_μB_per_formula_unit": 0.0, "largest_atomic_spin_moment_μB": 3.32}, "structure": {"cell": {"a": 4.358, "b": 15.448, "c": 5.937}, "sites": [["Ba", "4a", 0, 0.1537, 0], ["Fe", "4a", 0, 0.4142, 0.0409], ["F", "4a", 0, 0.086, 0.5596], ["F", "4a", 0, 0.305, 0.2351], ["F", "4a", 0, 0.3307, 0.7631], ["F", "4a", 0, 0.4701, 0.3971]], "relaxed_in": "revPBE", "starting_structure": "a measured one from the Crystallography Open Database", "before_relaxation": {"space_group": "Cmc2_1", "cell": {"a": 4.24, "b": 14.873, "c": 5.834}, "sites": [["Ba", "4a", 0, 0.1508, 0], ["Fe", "4a", 0, 0.4135, 0.0412], ["F", "4a", 0, 0.0799, 0.5474], ["F", "4a", 0, 0.3011, 0.239], ["F", "4a", 0, 0.331, 0.7636], ["F", "4a", 0, 0.4689, 0.3755]]}}, "measured": ["Measured at an unlisted temperature: a = 4.240 Å, b = 14.873 Å and c = 5.834 Å (Averdunk and Hoppe, Zeitschrift für anorganische und allgemeine Chemie 559, 111, 1988; COD 1539611). The relaxed volume is 8.6% larger. In the measured cell, the relaxed fractional coordinates put every atom within 0.10 Å of its measured place."], "notes_on_the_results": {"notes": ["Relaxed BaFeF₄: space group Cmc2_1, 12 atoms in the primitive cell, 16.66 Å³ per atom, 4.47 g/cm³", "Neighbours: Ba has 10 F (9 at 2.69 to 3.07 and 1 at 3.48 Å) [1 more F at 3.72 Å]. Fe has 6 F at 1.98 to 2.28 Å [FeF₆ octahedron, uneven bonds, angles 78 to 102°]. F1 has 2 Fe at 2.18 Å (174° apart) and 2 Ba at 2.82 and 3.48 Å. F2 has 1 Fe at 2.04 Å and 3 Ba (1 at 2.72 and 2 at 2.76 Å). F3 has 1 Fe at 2.09 Å and 3 Ba (2 at 2.69 and 1 at 3.07 Å). F4 has 2 Fe at 1.98 and 2.28 Å (138° apart) and 2 Ba at 2.96 Å. The shortest Ba–Fe distance is 3.64 Å and Fe–Fe 3.98 Å.", "Formation energy: −2.812 eV per atom, from bcc Ba (space group Im-3m), ferromagnetic bcc Fe (space group Im-3m) and F₂ molecules.", "Magnetism: antiferromagnetic, with no net moment. Spins are opposed in all of the Fe–Fe pairs at 3.98 Å and in all at 4.36 Å. The spins form alternating (112) layers, 2.4 Å apart. The pairs that F bridges at over 140° are Fe–F–Fe at 4.36 Å (174°), all opposed. The moments within atomic spheres, whose radii are about 0.4 of each atom's shortest bond and so grow with it, are Fe ±3.32, F2 ±0.05, F3 ±0.04, F4 ±0.04 μB.", "This is the lowest state found from nine collinear starts. On the structure relaxed from parallel spins, rougher runs with fewer k-points give the states these energies in meV per Fe, by the share of Fe–Fe pairs that are opposed: this order (all at 3.99 Å, all at 4.36 Å and half at 6.27 Å), −31; half at 3.99 Å, all at 4.36 Å and half at 6.27 Å, −27; none at 3.99 Å, all at 4.36 Å and half at 6.27 Å, −22; all at 3.99 Å, none at 4.36 Å and none at 6.27 Å, −10.7; parallel, 0. With each relaxed and with the full k-points, this state lies 33 meV per Fe below parallel spins. The list leaves out further states, from −10.7 up.", "Band gap (revPBE): 0.64 eV, direct. That is in the zone of the magnetic cell, which is twice as large as the crystal's primitive cell and folds its bands."]}, "run_times": {"this_calculation": ["revPBE single point, 12 runs: from 9 s (12 atoms, 72 k-points, light settings) to 38 s (12 atoms, 288 k-points, spin-polarised) on 4 vCPUs (AMD EPYC), summing to 4.8 min.", "revPBE single point, 3 runs (24 atoms, spin-polarised): from 12 s (48 k-points, light settings) to 28 s (120 k-points) on 16 vCPUs, summing to 55 s.", "revPBE relaxation, 2 runs (spin-polarised): 12 s (12 atoms, 135 k-points, 7 steps) and 19 s (24 atoms, 48 k-points, 6 steps) on 16 vCPUs (AMD EPYC).", "revPBE single point with band energies, 2 runs (24 atoms, 120 k-points, spin-polarised): 31 s (bands at 35 k-points) and 73 s (bands at 113 k-points) on 16 vCPUs (AMD EPYC).", "Together these used 70 vCPU-minutes."]}}